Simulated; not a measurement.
{"material": "amorphous Lu₀.₇Y₀.₃O₁.₂₉N₀.₁₄ on GaN", "family": "amorphous insulators on GaN and silicon carbide", "design": {"channel": "GaN", "host": "Lu", "guest": "Y", "share": 0.3, "nitrogen": 0.1}, "what": "one cell of amorphous Lu₀.₇Y₀.₃O₁.₂₉N₀.₁₄", "formula": "Lu28Y12N6O51", "method": "Quenched from the melt with the learned potential PET-MAD, which also gave the vibrations, and relaxed with its cell in r²SCAN (our DFT code). The gap with vibrations is from one snapshot, so its difference from the gap at rest is noisy. A gap is at Γ. It passes over one filled level for every 20 anions, and up to as many empty ones that are spread over fewer than ten atoms. The optical permittivity is from r²SCAN in VASP.", "check_against_measurements": {"summary": "Barriers for holes were compared with 18 photoemission values from three groups, mostly of simple oxides on GaN. A change of insulator within one group's values was 0.63 eV off, against 1.03 eV for predicting no change, but among the metal oxides alone it was hardly better than predicting no change. Barriers for electrons failed the same check (1.6 eV off, no better than no change), and oxynitrides, the interface's own dipole and the other properties are unchecked.", "properties": {"barrier for holes": {"bar": "missed, with an error in a change of 0.63 eV, where 0.5 was allowed and predicting no change gives 1.03", "least_change_taken_as_resolved": "0.65 eV"}}, "failed": {"barrier for electrons": "an error in a change of 1.63 eV, against a bar of 0.50 and 1.60 for predicting no change"}}, "known_limit": "Against 12 measured cases on GaN and SiC, ten of this method's conduction edges were within about 0.8 eV, as often high as low. MgO's was about 3 eV too low, and that of an oxide of Al and Ti 1.5 eV too high. So a change in the barrier for electrons between insulators was no better than predicting none.", "caveats": ["By our own rule, a cell is partly crystallised if its cations' strongest Bragg peak is over half a perfect crystal's. Glassy ones have 0.15 to 0.4 of it, and some lie between.", "The hybrid's gaps of these glasses can miss those of real films by about 2 eV either way. Silica's is 9.9 eV against a measured 8.9 (Afanas'ev and Stesmans, 2000), and MgO's barriers on GaN are 2.3 eV for holes and 0.1 for electrons, against a measured 1.2 and 2.8 (Supardan and colleagues, 2019)."], "quench_ps": 13.8, "partly_crystallised": false, "density_g_cm3": 7.754, "optical_permittivity_zz": 3.951, "gap_ev": {"r2scan": 2.841, "hse06": 3.713, "dielectric_dependent_pbe0": 4.46, "dielectric_dependent_pbe0_with_vibrations": 4.385}, "cations": {"Lu": {"anions_around": 5.679, "median_bond_angstrom": 2.222}, "Y": {"anions_around": 5.917, "median_bond_angstrom": 2.303}}, "largest_force_left_ev_angstrom": 0.018, "structure_from_learned_potential": {"lattice_angstrom": [[11.352, 0.0, 0.0], [0.0, 11.352, 0.0], [0.0, 0.0, 11.352]], "sites_fractional": [["O", 0.6047, 0.4022, 0.0633], ["Lu", 0.3011, 0.804, 0.9213], ["O", 0.0743, 0.3673, 0.6796], ["Y", 0.9397, 0.2248, 0.6813], ["Lu", 0.8166, 0.8514, 0.072], ["O", 0.2964, 0.2011, 0.6351], ["O", 0.2702, 0.9357, 0.7931], ["Y", 0.4304, 0.6401, 0.703], ["O", 0.8356, 0.1671, 0.8359], ["O", 0.5309, 0.527, 0.3137], ["O", 0.1416, 0.5387, 0.1994], ["O", 0.1047, 0.4887, 0.4706], ["N", 0.8011, 0.8365, 0.4634], ["O", 0.6463, 0.8721, 0.9929], ["Lu", 0.416, 0.9353, 0.6727], ["Lu", 0.8019, 0.2066, 0.1842], ["O", 0.1654, 0.1251, 0.0947], ["O", 0.8102, 0.3756, 0.6615], ["Lu", 0.1443, 0.7344, 0.2367], ["Y", 0.9932, 0.1697, 0.4003], ["N", 0.6564, 0.1485, 0.0659], ["O", 0.1999, 0.9248, 0.2871], ["Lu", 0.2111, 0.3502, 0.5367], ["Lu", 0.0583, 0.9738, 0.1546], ["Lu", 0.502, 0.2492, 0.1449], ["O", 0.0129, 0.8671, 0.7132], ["O", 0.3186, 0.6129, 0.8635], ["Y", 0.3865, 0.1419, 0.4575], ["O", 0.7172, 0.3263, 0.2948], ["O", 0.1806, 0.2095, 0.4082], ["O", 0.9276, 0.0002, 0.012], ["O", 0.3209, 0.3969, 0.3716], ["Lu", 0.9755, 0.699, 0.7954], ["Lu", 0.5404, 0.0303, 0.949], ["O", 0.8801, 0.5479, 0.2], ["Y", 0.6949, 0.9863, 0.5416], ["Lu", 0.472, 0.4581, 0.4783], ["O", 0.382, 0.1553, 0.2626], ["O", 0.7126, 0.7281, 0.1881], ["Lu", 0.6811, 0.4897, 0.7388], ["Y", 0.8914, 0.9743, 0.819], ["O", 0.321, 0.4981, 0.6044], ["N", 0.5848, 0.5688, 0.5987], ["O", 0.1251, 0.345, 0.9742], ["O", 0.0902, 0.6125, 0.6758], ["Lu", 0.6639, 0.7759, 0.8345], ["Y", 0.009, 0.4709, 0.0673], ["O", 0.0152, 0.0712, 0.5683], ["N", 0.0478, 0.7289, 0.409], ["O", 0.2798, 0.9868, 0.5318], ["Lu", 0.9858, 0.4642, 0.3338], ["Lu", 0.2532, 0.2115, 0.9274], ["Y", 0.9864, 0.8758, 0.5213], ["O", 0.4237, 0.8986, 0.0207], ["N", 0.5316, 0.2833, 0.5314], ["Y", 0.1803, 0.4791, 0.8145], ["O", 0.5896, 0.6006, 0.8608], ["Lu", 0.7268, 0.3114, 0.4879], ["Lu", 0.9559, 0.4934, 0.596], ["O", 0.1903, 0.8471, 0.0681], ["Lu", 0.4618, 0.2588, 0.7156], ["O", 0.0198, 0.3098, 0.233], ["Lu", 0.7106, 0.2752, 0.9366], ["Lu", 0.197, 0.6439, 0.5148], ["O", 0.4857, 0.8093, 0.7885], ["Lu", 0.3277, 0.9959, 0.1531], ["Lu", 0.8696, 0.7194, 0.3146], ["Y", 0.6844, 0.5071, 0.2037], ["Lu", 0.4607, 0.4851, 0.9583], ["Lu", 0.3502, 0.8593, 0.4084], ["Lu", 0.3546, 0.5342, 0.2338], ["O", 0.8347, 0.5614, 0.4399], ["O", 0.4044, 0.1394, 0.0219], ["O", 0.7289, 0.9157, 0.7186], ["O", 0.7947, 0.145, 0.5153], ["Lu", 0.5354, 0.7844, 0.133], ["O", 0.8269, 0.626, 0.699], ["O", 0.342, 0.3556, 0.8449], ["Lu", 0.7327, 0.6741, 0.542], ["O", 0.361, 0.3782, 0.1144], ["N", 0.0844, 0.1435, 0.8188], ["O", 0.0433, 0.5782, 0.9171], ["O", 0.9661, 0.8074, 0.1799], ["Lu", 0.1719, 0.0493, 0.6786], ["O", 0.9215, 0.0741, 0.2509], ["O", 0.5854, 0.3545, 0.8223], ["O", 0.4438, 0.6278, 0.0915], ["O", 0.3472, 0.7601, 0.5787], ["Y", 0.2195, 0.2812, 0.2292], ["O", 0.4515, 0.8917, 0.256], ["O", 0.8608, 0.3222, 0.0399], ["Y", 0.9954, 0.1876, 0.9782], ["O", 0.2959, 0.6835, 0.3446], ["O", 0.5012, 0.085, 0.773], ["O", 0.5069, 0.9802, 0.5044], ["O", 0.8495, 0.7921, 0.9025], ["O", 0.9308, 0.3356, 0.4696]]}, "structure_after_r2scan": {"lattice_angstrom": [[11.173, -0.296, -0.194], [-0.296, 11.397, -0.106], [-0.194, -0.106, 11.56]], "sites_fractional": [["O", 0.6046, 0.4017, 0.0627], ["Lu", 0.2971, 0.8071, 0.9201], ["O", 0.0652, 0.3617, 0.6743], ["Y", 0.9199, 0.2166, 0.6805], ["Lu", 0.8288, 0.8439, 0.0637], ["O", 0.2874, 0.2022, 0.6391], ["O", 0.2666, 0.9343, 0.7954], ["Y", 0.4283, 0.6425, 0.7043], ["O", 0.8139, 0.159, 0.8313], ["O", 0.5336, 0.5074, 0.3186], ["O", 0.1458, 0.5442, 0.1927], ["O", 0.099, 0.4815, 0.469], ["N", 0.814, 0.8366, 0.4582], ["O", 0.6545, 0.8759, 0.9922], ["Lu", 0.4107, 0.9348, 0.6771], ["Lu", 0.8136, 0.2111, 0.1805], ["O", 0.1663, 0.1361, 0.0996], ["O", 0.7992, 0.3715, 0.6496], ["Lu", 0.1506, 0.7382, 0.2334], ["Y", 0.9776, 0.1682, 0.4068], ["N", 0.6617, 0.1519, 0.0647], ["O", 0.2097, 0.9307, 0.2883], ["Lu", 0.2041, 0.3486, 0.5436], ["Lu", 0.0621, 0.9821, 0.1607], ["Lu", 0.5242, 0.251, 0.1636], ["O", 0.0156, 0.8699, 0.7068], ["O", 0.3228, 0.6155, 0.8686], ["Y", 0.3743, 0.1383, 0.4658], ["O", 0.6905, 0.293, 0.2857], ["O", 0.1736, 0.2045, 0.4152], ["O", 0.9335, 0.9992, 0.0127], ["O", 0.309, 0.4071, 0.3732], ["Lu", 0.9833, 0.701, 0.7862], ["Lu", 0.5426, 0.0313, 0.9504], ["O", 0.8744, 0.5455, 0.1938], ["Y", 0.6959, 0.9729, 0.5325], ["Lu", 0.4688, 0.459, 0.4836], ["O", 0.3845, 0.1585, 0.2749], ["O", 0.7173, 0.7317, 0.1858], ["Lu", 0.6822, 0.4916, 0.7287], ["Y", 0.8963, 0.9745, 0.8171], ["O", 0.3198, 0.495, 0.6094], ["N", 0.5826, 0.5803, 0.5994], ["O", 0.121, 0.3538, 0.9646], ["O", 0.0959, 0.6114, 0.6712], ["Lu", 0.6623, 0.7811, 0.8326], ["Y", 0.009, 0.4773, 0.06], ["O", 0.0099, 0.0735, 0.5664], ["N", 0.0596, 0.7285, 0.404], ["O", 0.2631, 0.9766, 0.5393], ["Lu", 0.9798, 0.4643, 0.3268], ["Lu", 0.2807, 0.2502, 0.978], ["Y", 0.0092, 0.8799, 0.5179], ["O", 0.4284, 0.8954, 0.0254], ["N", 0.5193, 0.2873, 0.539], ["Y", 0.1775, 0.4782, 0.8129], ["O", 0.5943, 0.6042, 0.853], ["Lu", 0.7113, 0.3001, 0.4781], ["Lu", 0.9496, 0.4871, 0.5886], ["O", 0.1952, 0.8537, 0.0699], ["Lu", 0.4575, 0.2594, 0.7215], ["O", 0.0133, 0.3082, 0.2328], ["Lu", 0.7108, 0.2743, 0.9346], ["Lu", 0.1979, 0.6401, 0.5078], ["O", 0.4795, 0.8154, 0.7962], ["Lu", 0.3384, 0.9953, 0.1575], ["Lu", 0.8754, 0.7212, 0.3148], ["Y", 0.6702, 0.5282, 0.1949], ["Lu", 0.4761, 0.4904, 0.951], ["Lu", 0.3537, 0.8617, 0.4114], ["Lu", 0.3552, 0.5322, 0.2349], ["O", 0.8327, 0.5653, 0.4345], ["O", 0.414, 0.1342, 0.0349], ["O", 0.7275, 0.9001, 0.7036], ["O", 0.7851, 0.1416, 0.5177], ["Lu", 0.5426, 0.7925, 0.1349], ["O", 0.8364, 0.6179, 0.69], ["O", 0.3473, 0.3642, 0.85], ["Lu", 0.7407, 0.6783, 0.5415], ["O", 0.3526, 0.3635, 0.1174], ["N", 0.0479, 0.1255, 0.8095], ["O", 0.0444, 0.5801, 0.9095], ["O", 0.9739, 0.8089, 0.1814], ["Lu", 0.1662, 0.0533, 0.6909], ["O", 0.9209, 0.0705, 0.2519], ["O", 0.587, 0.3646, 0.8257], ["O", 0.4788, 0.6142, 0.1065], ["O", 0.3521, 0.7594, 0.5778], ["Y", 0.2163, 0.2749, 0.2482], ["O", 0.4603, 0.8927, 0.2604], ["O", 0.8687, 0.3233, 0.0314], ["Y", 0.9999, 0.1886, 0.9725], ["O", 0.3062, 0.6836, 0.3405], ["O", 0.4995, 0.0902, 0.7778], ["O", 0.4991, 0.9807, 0.508], ["O", 0.8545, 0.7866, 0.8948], ["O", 0.9099, 0.337, 0.4515]]}, "run_times": ["r²SCAN and HSE06 on the channel's crystal in our DFT code (4 atoms): 11 s on 16 vCPUs (Intel Xeon).", "melt, quench and vibrations of the glass with PET-MAD, 6 runs (97 atoms): 1,347 to 1,767 s each on 4 vCPUs (AMD EPYC).", "r²SCAN relaxation of the glass in our DFT code, 6 runs (97 atoms): 278 to 1,347 s each on 16 vCPUs (Intel Xeon).", "levels of the glass in our DFT code, once with HSE06 and twice with dielectric-dependent PBE0, 6 runs (97 atoms): 680 to 1,071 s each on 16 vCPUs (Intel Xeon).", "melt and quench of the insulator on the channel with PET-MAD, 10 runs (281 atoms): 1,220 to 1,820 s each on 16 vCPUs (AMD EPYC).", "r²SCAN relaxation of the stack in our DFT code, 10 runs (371 atoms): 528 to 1,780 s each on 16 vCPUs (Intel Xeon)."]}